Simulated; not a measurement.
{"formula": "Hf2ZrNi2AuZn3", "space_group": "Amm2", "property": "relaxed structure and formation energy", "method": {"name": "r²SCAN", "program": "our DFT code", "known_error": "On alloys and other crystals with few anions or none in our tests, it missed measured formation enthalpies by 0.05 eV per atom and volumes by 1.5% on average. Its competing phases and elements may have used any of our builds. Put on one zero, their energies agreed within 0.13 meV per atom in nine of ten, but about one magnetic run in fifty ended in another state."}, "notes": ["A learned potential took the relaxation's first steps, and DFT finished it. No distortion of lower symmetry was looked for, except any that an order of spins or orbitals brings, so the crystal may be unstable against one.", "The values with spin–orbit coupling rest on a further run, with no atom moved. All the others leave it out. In our tests on six compounds, our DFT code and VASP differed by 0.01 eV per atom on average in the coupling's effect on the formation energy.", "The hull is built from a list of measured and predicted phases of these elements, in the same method. Most of those were relaxed by a learned potential and then loosely by DFT, which in a few left the potential's cell as it was.", "In our tests the cohesive energies of 22 transition metals missed by 0.4 eV per atom on average, and a compound carries its elements' errors in proportion.", "The states at the Fermi level are averaged over about 0.1 eV.", "A label such as Zn1 counts that element's sites, in the structure's order.", "Our list of phases has no other structure of this formula, so none was compared."], "structure": {"cell": {"a": 3.407, "b": 12.16, "c": 6.989}, "sites": [["Hf", "4d", 0, 0.2045, 0], ["Zr", "2a", 0, 0, 0.3866], ["Ni", "4e", 0.5, 0.1677, 0.2951], ["Au", "2a", 0, 0, 0.7967], ["Zn", "2b", 0.5, 0, 0.0741], ["Zn", "4e", 0.5, 0.14, 0.6569]], "relaxed_in": "r²SCAN", "before_relaxation": {"source": "a calculated one from the Open Quantum Materials Database", "space_group": "Amm2", "cell": {"a": 3.432, "b": 12.237, "c": 7.051}, "sites": [["Hf", "4d", 0, 0.2042, 0], ["Zr", "2a", 0, 0, 0.3875], ["Ni", "4e", 0.5, 0.1674, 0.2954], ["Au", "2a", 0, 0, 0.7968], ["Zn", "2b", 0.5, 0, 0.075], ["Zn", "4e", 0.5, 0.1401, 0.6562]]}}, "values": {"formation_energy_eV_per_atom": -0.462, "energy_above_hull_meV_per_atom": 10, "cohesive_energy_eV_per_atom": 4.41, "band_gap_eV": 0.0, "states_at_fermi_level_per_eV_per_atom": 0.56, "unenhanced_sommerfeld_coefficient_mJ_per_K2_per_mol_of_atoms": 1.31, "density_g_per_cm3": 11.0, "volume_Å3_per_atom": 16.08, "magnetic_order": "none", "formation_energy_with_spin_orbit_eV_per_atom": -0.473, "band_gap_with_spin_orbit_eV": 0.0, "states_at_fermi_level_with_spin_orbit_per_eV_per_atom": 0.57, "dimensions_of_bonding": 3, "is_polar": true, "nearest_neighbours_Å": {"Ni–Zn": 2.53, "Au–Zn": 2.58, "Hf–Ni": 2.71, "Zr–Ni": 2.73}, "neighbours": {"Hf": "4 Ni at 2.71 Å, 6 Zn (2 at 2.77, 2 at 3.04 and 2 at 3.06 Å), 1 Au at 2.86 Å and 2 Hf at 3.41 Å", "Zr": "4 Ni at 2.73 Å, 6 Zn (2 at 2.77 and 4 at 3.06 Å), 1 Au at 2.87 Å and 2 Zr at 3.41 Å", "Ni": "3 Zn (1 at 2.53, 1 at 2.55 and 1 at 2.56 Å), 4 Hf at 2.71 Å and 2 Zr at 2.73 Å", "Au": "6 Zn (2 at 2.58 and 4 at 2.60 Å), 2 Hf at 2.86 Å and 1 Zr at 2.87 Å", "Zn1": "2 Ni at 2.56 Å, 2 Au at 2.58 Å, 2 Zr at 2.77 Å and 4 Hf at 3.06 Å", "Zn2": "2 Ni at 2.53 and 2.55 Å, 2 Au at 2.60 Å, 4 Hf (2 at 2.77 and 2 at 3.04 Å) and 2 Zr at 3.06 Å"}, "shortest_distances_of_other_pairs_Å": {"Zn–Zn": 3.38, "Ni–Ni": 3.41, "Au–Au": 3.41, "Hf–Zr": 3.67}, "lowest_mixture_of_other_formulas": [{"formula": "HfNiZn", "space_group": "P-62m", "share_of_atoms": 0.667, "formation_energy_eV_per_atom": -0.44, "structure_is_from": "Alexandria"}, {"formula": "ZrAuZn", "space_group": "P6_3/mmc", "share_of_atoms": 0.333, "formation_energy_eV_per_atom": -0.536, "structure_is_from": "Alexandria"}], "energy_above_that_mixture_meV_per_atom": 10}, "notes_on_the_results": {"notes": ["The formation energy is relative to hcp Hf, ω-Zr (lower in r²SCAN than its usual form), ferromagnetic fcc Ni, fcc Au and hcp Zn.", "No lower state came from starting with parallel spins."]}, "run_times": {"relaxation_and_ground_state": ["The learned potential PET-OMat, first guess at the structure, which DFT may not use (9 atoms): 8 s on 4 vCPUs (Intel Xeon).", "Our DFT code, r²SCAN single point, 5 runs (9 atoms): from 15 s (64 k-points, spin-polarised) to 30 s (600 k-points) on 4 vCPUs (AMD EPYC), summing to 1.9 min.", "Our DFT code, r²SCAN relaxation (9 atoms, 256 k-points, 5 steps): 14 s on 16 vCPUs (AMD EPYC).", "Our DFT code, r²SCAN single point with band energies (9 atoms, 288 k-points, bands at 256 k-points): 19 s on 16 vCPUs (AMD EPYC).", "Our DFT code, r²SCAN single point with density of states (9 atoms, 150 k-points, 1,200-point k-mesh for the density of states): 16 s on 16 vCPUs (AMD EPYC).", "Our DFT code, r²SCAN+SOC single point with density of states (9 atoms, 150 k-points, 1,200-point k-mesh for the density of states): 51 s on 16 vCPUs (AMD EPYC).", "Together these used 35 vCPU-minutes."]}}